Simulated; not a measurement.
{"formula": "SbOF", "space_group": "Pnma", "property": "electric field gradients and quadrupole couplings", "method": {"name": "r²SCAN+rVV10", "program": "dft", "known_error": "In our tests on 74 crystals, 83 quadrupole couplings of various elements lay typically 10% from the measured ones, and within 25% four times in five, though small ones can be far off."}, "notes": ["The gradients are for atoms at rest. Vzz is the tensor's principal value of largest size. A coupling is the size of eQVzz/h, for the isotope's tabulated quadrupole moment Q (Stone, IAEA, INDC(NDS)-0833, 2021).", "Spin–orbit coupling is left out, which can move the gradients at and beside Sb. In our tests it moved some heavy elements' by next to nothing, and Bi's in Bi₂Se₃ by over half.", "The remaining notes are on the crystal's structure and ground state.", "The gap in r²SCAN+rVV10 is typically 20 to 30% too narrow, by our tests."], "values": {"sites": {"Sb": {"Vzz_1e21_V_per_m2": -38.1, "asymmetry": 0.16, "Vzz_axis": "along c", "isotope": "121Sb", "quadrupole_coupling_size_MHz": 501, "highest_NQR_line_MHz": 149}, "O": {"Vzz_1e21_V_per_m2": -7.14, "asymmetry": 0.32, "isotope": "17O", "quadrupole_coupling_size_MHz": 4.42, "highest_NQR_line_MHz": 1.3}, "F": {"Vzz_1e21_V_per_m2": 11.7, "asymmetry": 0.15}}}, "structure": {"cell": {"a": 8.86, "b": 4.074, "c": 5.361}, "sites": [["Sb", "4c", 0.0718, 0.25, 0.2188], ["O", "4c", 0.4426, 0.25, 0.5891], ["F", "4c", 0.2666, 0.25, 0.0428]], "relaxed_in": "r²SCAN+rVV10", "starting_structure": "a measured one from the Crystallography Open Database"}, "ground_state": {"method": "r²SCAN+rVV10", "program": "dft", "energy_above_hull_meV_per_atom": 0, "magnetic_order": "none"}, "notes_on_the_results": {"notes": ["By Löwdin's projections, Sb's p orbital along the axis of Vzz holds 0.80 electrons, and the two across it 0.49 each on average. These counts move charge from anions to cations, so they compare only between sites with like neighbours, and to about 0.03 electron. They can explain a change of tens of percent in a gradient, but no smaller one."]}, "run_times": {"this_property": ["r²SCAN+rVV10 single point with electric field gradients (12 atoms, 180 k-points): 18 s on 4 vCPUs (AMD EPYC).", "r²SCAN+rVV10 single point (12 atoms, 180 k-points): 13 s on 4 vCPUs (AMD EPYC).", "Together these used 2.1 vCPU-minutes."]}}